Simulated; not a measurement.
{"molecule": "TaO(OH)3", "what": "How trihydroxooxotantalum ionises, takes up an electron and breaks into ions, in the gas", "formula": "H3O4Ta", "ligands": {"OH": "hydroxo"}, "about": "Each species is calculated as one molecule in vacuum, in its lowest form found. Molecules are chosen to fill series, and some have never been made.", "series": ["The ions of MO(OH)3, in the gas", "The ions of Ta(O)X3, in the gas", "The ions of TaO(OH)ₙ, in the gas", "Ions by the loss of O from MO(OH)3, in the gas", "Ions by the loss of O from Ta(O)X3, in the gas", "Ions by the loss of O from TaO(OH)ₙ, in the gas", "Ions by the loss of OH from MO(OH)3, in the gas", "Ions by the loss of X from Ta(O)X3, in the gas", "Ions by the loss of OH from TaO(OH)ₙ, in the gas"], "method": {"program": "PySCF 2.15.1, with density fitting. Our own code converges most of its orbitals, by direct minimisation, moves the atoms, and does some of its sums in a faster order.", "structures": "Relaxed in ωB97X-D3(BJ) and def2-TZVP (def2-SVP on C and H past 12 atoms), with core potentials beyond Kr, and with diffuse s and p functions for an anion. Differences of its forces gave the harmonic vibrations. Hirshfeld's charges and spins rest on spherical, spin-restricted Hartree–Fock atoms in their ground configurations, with fractional fillings.", "search": "A neutral's shapes, conformers and spins were searched with the learned potential OrbMol-v2, and then with DFT. Each ion was relaxed in its likely spins, first in def2-SVP, from the neutral's structure, from forms that the potential proposed and, with up to 8 atoms, from stretched and bent ones. It's the lowest form that any start reached, even if its bonds changed. Other isomers weren't searched for, and may lie lower.", "energies": "Differences of single points on those structures, with all electrons and scalar relativity (X2C), in x2c-TZVPPall with diffuse s, p and d functions (on H, x2c-TZVPall with a diffuse s). Each electronic state is the lowest found in ωB97X-D3(BJ), and the other methods start from it. Open shells are unrestricted, and so is a singlet where that was found to lower it. The main method is ωB97M-V, whose VV10 term is added after convergence, and B2GP-PLYP is a double hybrid. Each species has the spin that is lowest in ωB97M-V, unless all three other functionals put another lower. PBE0, and r²SCAN more so, tend to spread a hole or an extra electron too widely, which makes such ions too stable. An anion counts only if it holds its electron, in ωB97M-V and at its own structure, since the energy of one that doesn't depends on the basis.", "CCSD(T)": "On BHandHLYP's determinant of the same state, in x2c-QZVPPall with diffuse s to f functions (on H, x2c-TZVPPall with diffuse s and p). The empty orbitals are cut to the natural ones with fillings over about 10⁻⁴, and MP2 adds the rest. The valence is correlated, with the outer core of groups 1 to 12 and the filled d shell of groups 13 and 14. It isn't extrapolated to a complete basis.", "shared_terms": "Every method's value includes the same spin–orbit shift, from two-component X2C with Boettger's screening, in a split-valence basis, with 30% exact and 70% non-collinear Slater exchange, whose spin part is scaled where a transition metal's spin would otherwise change. In tests that scaling itself lowered a state by up to 0.14 eV (2% of an ionisation energy), and which states had it isn't recorded. The shift can also miss much of a degenerate level's lowering, which matters most in small radicals of heavy metals. Adiabatic values and thresholds are for 0 K, with the same unscaled zero-point energies. Vertical ones have none. An affinity is positive where the anion lies below the neutral.", "neutrals_whose_search_was_refined_in_PBE0-D3(BJ)_in_dft": ["TaO(OH)3", "Ta(OH)3", "TaO(OH)2", "OH"]}, "checks_against_measurements": ["On 24 measured vertical ionisation energies of transition metals' compounds (d⁰ and d¹⁰ halides and oxides, metallocenes and two carbonyls), ωB97M-V is off by a mean of 0.22 eV (2.3%), which passes the limit of 5% that was set beforehand, as do its trends. It had no case like this one, so this counts as unchecked.", "On 23 measured adiabatic ionisation energies of transition metals' compounds (small oxides, carbonyls, Cp compounds and three monofluorides), ωB97M-V is off by a mean of 0.22 eV (2.9%), which passes the limit of 5% that was set beforehand, as do its trends. It had no case like this one, so this counts as unchecked.", "On 36 measured adiabatic electron affinities of transition metals' compounds (mostly oxides and carbonyls, with only two halides), ωB97M-V is off by a mean of 0.20 eV (9.8%), which passes the limit of 12% that was set beforehand, as do its trends. It had no case like this one, so this counts as unchecked.", "On 14 measured vertical detachment energies (two thirds of them of metal halides' closed-shell anions), ωB97M-V is off by a mean of 0.13 eV (2.7%), but that is too few to judge. It gave no value for 1 more. Its mean signed error is -2.0%, and its largest is 0.22 eV. Its differences between related molecules are 17% off, and 5 of the 5 that are clearly not zero have the right sign. The other methods' mean errors are PBE0-D3(BJ) 11.1% on 14, r²SCAN-D4 15.0% on 14, B2GP-PLYP-D3(BJ) 5.4% on 14, CCSD(T) 1.2% on 14.", "On 16 measured thresholds of dissociative ionisation (of halomethanes, three hydrides and three carbonyls), ωB97M-V is off by a mean of 0.25 eV (2.1%), which passes the limit of 3% that was set beforehand, as do its trends. It had no case like this one, so this counts as unchecked.", "Vertical affinities and the other thresholds have no check of their own."], "check_of_the_search": "120 of these molecules, of up to 25 atoms, were drawn at random and calculated again from other starts, with twice the search. Of 63 main-group ones, 59 kept their ionisation energies and adiabatic affinity within 0.05 eV (about 0.5% of an ionisation energy), and in 1 a value changed by over 0.2 eV or only one search found the ion. Of 57 with a transition metal, 54 kept their ionisation energies and adiabatic affinity within 0.05 eV (about 0.5% of an ionisation energy), and in none a value changed by over 0.2 eV or only one search found the ion.", "check_in_a_second_code": "Psi4 1.11 repeated ωB97M-V's single points for 56 small molecules drawn at random, from its own first guess and with no search for the electronic state. Of 99 adiabatic ionisation energies and affinities, 88 agree within 0.02 eV (about 0.2% of an ionisation energy, or 1% of an affinity), and 9 differ by over 0.1 eV. In 8 of those Psi4's total energies are the higher, as they would be if it stopped in a higher state. The median difference is 0.3 meV. ", "doubts": ["Some of these results are doubtful; see the notes after them."], "ionisation": {"vertical_ionisation_energy": {"eV": {"ωB97M-V": 11.55, "PBE0-D3(BJ)": 11.41, "r²SCAN-D4": 11.05, "B2GP-PLYP-D3(BJ)": 11.8, "CCSD(T)": 11.83}, "agreement": "They agree on its sign, and span 0.78 eV (7% of ωB97M-V's).", "of_which_eV": {"spin–orbit": -0.01}}, "adiabatic_ionisation_energy": {"eV": {"ωB97M-V": 10.04, "PBE0-D3(BJ)": 9.96, "r²SCAN-D4": 9.96, "B2GP-PLYP-D3(BJ)": 10.25, "CCSD(T)": 10.3}, "agreement": "They agree on its sign, and span 0.34 eV (3% of ωB97M-V's).", "of_which_eV": {"zero-point": -0.05, "spin–orbit": -0.02}}, "the_ion's_relaxation_from_the_neutral's_structure_in_ωB97M-V_eV": -1.44, "the_orbital_that_is_emptied_in_ωB97M-V": {"percent_on": {"O 2p": 83, "Ta 5d": 14}, "rms_radius_Å": 1.2, "without_that_electron_it_is_a": "doublet"}}, "attachment": {"adiabatic_electron_affinity": {"eV": {"ωB97M-V": -0.23, "PBE0-D3(BJ)": -0.25, "r²SCAN-D4": -0.23, "B2GP-PLYP-D3(BJ)": -0.32, "CCSD(T)": -0.21}, "agreement": "They agree on its sign, and span 0.11 eV (48% of ωB97M-V's).", "of_which_eV": {"zero-point": 0.05, "spin–orbit": -0.04}}, "anion's_vertical_detachment_energy": {"eV": {"ωB97M-V": 1.27, "PBE0-D3(BJ)": 1.26, "r²SCAN-D4": 1.21, "B2GP-PLYP-D3(BJ)": 1.09, "CCSD(T)": 1.16}, "agreement": "They agree on its sign, and span 0.18 eV (14% of ωB97M-V's).", "of_which_eV": {"spin–orbit": 0.01}}, "the_extra_electron's_orbital_in_the_relaxed_anion_in_ωB97M-V": {"percent_on": {"Ta 5d": 49, "Ta 6s": 29, "O 2p": 15, "beyond the free atoms' filled and partly filled shells": 6}, "rms_radius_Å": 1.9, "without_that_electron_it_is_a": "singlet"}, "notes": ["At the neutral's structure, TaO(OH)3⁻ isn't bound in these calculations, so no vertical affinity is given.", "In ωB97M-V the anion lies above the neutral and a free electron, so it's at best metastable."]}, "breaking": {"a_threshold_is": "The least energy that an electron has to bring, for two parts at rest in their lowest forms. An ion can appear later than that, since no barrier or rate of breaking is calculated, and attachment happens only at the molecule's resonances, which aren't calculated either. A negative threshold means that the step gives out energy. To break a bond into neutrals or an ion pair, an electron usually has to excite the molecule first, which can take several eV more than the energy given. Only the breaks that are listed were calculated, and another, such as one within a ligand or the loss of H2 or HX, may need less.", "breaks": [{"parts": [{"species": "Ta(OH)3", "name": "trihydroxotantalum", "spins": {"Ta(OH)3": "singlet", "Ta(OH)3⁺": "doublet", "Ta(OH)3⁻": "doublet"}, "in_ωB97M-V_eV": {"adiabatic ionisation energy": 6.34, "adiabatic electron affinity": -0.11}}, {"species": "O", "name": "oxygen atom", "spins": {"O": "triplet", "O⁺": "quartet", "O⁻": "doublet"}, "in_ωB97M-V_eV": {"adiabatic ionisation energy": 13.79, "adiabatic electron affinity": 1.47}}], "thresholds": [{"bond dissociation energy at 0 K": "TaO(OH)3 → Ta(OH)3 + O", "eV": {"ωB97M-V": 7.91, "PBE0-D3(BJ)": 8.02, "r²SCAN-D4": 8.37, "B2GP-PLYP-D3(BJ)": 8.16, "CCSD(T)": 8.04}, "agreement": "They agree on its sign, and span 0.46 eV (6% of ωB97M-V's).", "of_which_eV": {"zero-point": -0.15, "spin–orbit": 0.01}}, {"dissociative ionisation": "e⁻ + TaO(OH)3 → Ta(OH)3⁺ + O + 2 e⁻", "eV": {"ωB97M-V": 14.25, "PBE0-D3(BJ)": 14.19, "r²SCAN-D4": 14.44, "B2GP-PLYP-D3(BJ)": 14.42, "CCSD(T)": 14.4}, "agreement": "They agree on its sign, and span 0.25 eV (2% of ωB97M-V's).", "of_which_eV": {"zero-point": -0.1, "spin–orbit": 0.03}, "dissociation_energy_of_TaO(OH)3⁺_into_these_in_ωB97M-V_eV": 4.2}, {"dissociative ionisation": "e⁻ + TaO(OH)3 → Ta(OH)3 + O⁺ + 2 e⁻", "eV": {"ωB97M-V": 21.69, "PBE0-D3(BJ)": 21.85, "r²SCAN-D4": 22.06, "B2GP-PLYP-D3(BJ)": 21.81, "CCSD(T)": 21.54}, "agreement": "They agree on its sign, and span 0.52 eV (2% of ωB97M-V's).", "of_which_eV": {"zero-point": -0.15, "spin–orbit": 0.01}, "dissociation_energy_of_TaO(OH)3⁺_into_these_in_ωB97M-V_eV": 11.65}, {"dissociative attachment": "e⁻ + TaO(OH)3 → Ta(OH)3⁻ + O", "eV": {"ωB97M-V": 8.02, "PBE0-D3(BJ)": 7.99, "r²SCAN-D4": 8.3, "B2GP-PLYP-D3(BJ)": 8.27, "CCSD(T)": 8.02}, "agreement": "They agree on its sign, and span 0.31 eV (4% of ωB97M-V's).", "of_which_eV": {"zero-point": -0.17, "spin–orbit": 0.04}, "dissociation_energy_of_TaO(OH)3⁻_into_these_in_ωB97M-V_eV": 7.78}, {"dissociative attachment": "e⁻ + TaO(OH)3 → Ta(OH)3 + O⁻", "eV": {"ωB97M-V": 6.44, "PBE0-D3(BJ)": 6.66, "r²SCAN-D4": 6.88, "B2GP-PLYP-D3(BJ)": 6.79, "CCSD(T)": 6.65}, "agreement": "They agree on its sign, and span 0.44 eV (7% of ωB97M-V's).", "of_which_eV": {"zero-point": -0.15, "spin–orbit": 0.01}, "dissociation_energy_of_TaO(OH)3⁻_into_these_in_ωB97M-V_eV": 6.2}, {"ion pair": "e⁻ + TaO(OH)3 → Ta(OH)3⁺ + O⁻ + e⁻", "eV": {"ωB97M-V": 12.78, "PBE0-D3(BJ)": 12.82, "r²SCAN-D4": 12.95, "B2GP-PLYP-D3(BJ)": 13.04, "CCSD(T)": 13.0}, "agreement": "They agree on its sign, and span 0.26 eV (2% of ωB97M-V's).", "of_which_eV": {"zero-point": -0.1, "spin–orbit": 0.03}}]}, {"parts": [{"species": "TaO(OH)2", "name": "dihydroxooxotantalum", "spins": {"TaO(OH)2": "doublet", "TaO(OH)2⁺": "singlet", "TaO(OH)2⁻": "singlet"}, "in_ωB97M-V_eV": {"adiabatic ionisation energy": 7.79, "adiabatic electron affinity": 1.15}}, {"species": "OH", "name": "hydroxyl radical", "spins": {"OH": "doublet", "OH⁺": "triplet", "OH⁻": "singlet"}, "in_ωB97M-V_eV": {"adiabatic ionisation energy": 12.98, "adiabatic electron affinity": 1.7}}], "thresholds": [{"bond dissociation energy at 0 K": "TaO(OH)3 → TaO(OH)2 + OH", "eV": {"ωB97M-V": 5.49, "PBE0-D3(BJ)": 5.39, "r²SCAN-D4": 5.44, "B2GP-PLYP-D3(BJ)": 5.53, "CCSD(T)": 5.49}, "agreement": "They agree on its sign, and span 0.14 eV (3% of ωB97M-V's).", "of_which_eV": {"zero-point": -0.15, "spin–orbit": 0.04}}, {"dissociative ionisation": "e⁻ + TaO(OH)3 → TaO(OH)2⁺ + OH + 2 e⁻", "eV": {"ωB97M-V": 13.28, "PBE0-D3(BJ)": 13.13, "r²SCAN-D4": 13.18, "B2GP-PLYP-D3(BJ)": 13.22, "CCSD(T)": 13.26}, "agreement": "They agree on its sign, and span 0.15 eV (1% of ωB97M-V's).", "of_which_eV": {"zero-point": -0.11, "spin–orbit": 0.0}, "dissociation_energy_of_TaO(OH)3⁺_into_these_in_ωB97M-V_eV": 3.24}, {"dissociative ionisation": "e⁻ + TaO(OH)3 → TaO(OH)2 + OH⁺ + 2 e⁻", "eV": {"ωB97M-V": 18.47, "PBE0-D3(BJ)": 18.34, "r²SCAN-D4": 18.44, "B2GP-PLYP-D3(BJ)": 18.46, "CCSD(T)": 18.41}, "agreement": "They agree on its sign, and span 0.13 eV (1% of ωB97M-V's).", "of_which_eV": {"zero-point": -0.19, "spin–orbit": 0.04}, "dissociation_energy_of_TaO(OH)3⁺_into_these_in_ωB97M-V_eV": 8.42}, {"dissociative attachment": "e⁻ + TaO(OH)3 → TaO(OH)2⁻ + OH", "eV": {"ωB97M-V": 4.34, "PBE0-D3(BJ)": 4.34, "r²SCAN-D4": 4.47, "B2GP-PLYP-D3(BJ)": 4.37, "CCSD(T)": 4.23}, "agreement": "They agree on its sign, and span 0.24 eV (6% of ωB97M-V's).", "of_which_eV": {"zero-point": -0.18, "spin–orbit": 0.05}, "dissociation_energy_of_TaO(OH)3⁻_into_these_in_ωB97M-V_eV": 4.1}, {"dissociative attachment": "e⁻ + TaO(OH)3 → TaO(OH)2 + OH⁻", "eV": {"ωB97M-V": 3.78, "PBE0-D3(BJ)": 3.81, "r²SCAN-D4": 3.83, "B2GP-PLYP-D3(BJ)": 3.79, "CCSD(T)": 3.71}, "agreement": "They agree on its sign, and span 0.12 eV (3% of ωB97M-V's).", "of_which_eV": {"zero-point": -0.14, "spin–orbit": 0.04}, "dissociation_energy_of_TaO(OH)3⁻_into_these_in_ωB97M-V_eV": 3.55}, {"ion pair": "e⁻ + TaO(OH)3 → TaO(OH)2⁺ + OH⁻ + e⁻", "eV": {"ωB97M-V": 11.57, "PBE0-D3(BJ)": 11.55, "r²SCAN-D4": 11.56, "B2GP-PLYP-D3(BJ)": 11.48, "CCSD(T)": 11.48}, "agreement": "They agree on its sign, and span 0.09 eV (1% of ωB97M-V's).", "of_which_eV": {"zero-point": -0.11, "spin–orbit": 0.0}}]}], "notes": ["In ωB97M-V the lowest dissociative ionisation here is e⁻ + TaO(OH)3 → TaO(OH)2⁺ + OH + 2 e⁻, at 13.28 eV. It's the lowest in the other methods too.", "In ωB97M-V the lowest dissociative attachment here is e⁻ + TaO(OH)3 → TaO(OH)2 + OH⁻, at 3.78 eV. It's the lowest in the other methods too."]}, "structures": [{"species": "TaO(OH)3", "spin": "singlet", "in_ωB97X-D3(BJ)": {"parts": [{"part": "Ta", "count": 1, "Hirshfeld_charge_e": 0.89}, {"part": "O", "count": 1, "distances_Å": {"Ta–O": 1.72}, "Hirshfeld_charge_e": -0.43}, {"part": "OH", "count": 3, "distances_Å": {"Ta–O": 1.912}, "Hirshfeld_charge_e": -0.15}], "angles_degrees": {"O–Ta–O": [109, 110]}, "zero_point_energy_eV": 1.159, "harmonic_wavenumbers_cm⁻¹": "198 198 199 216 220 336 365 367 522 524 539 710 711 718 1020 3950 3950 3955", "atoms_Å": "Ta 0.000 0.000 0.000; O -0.134 1.241 -1.184; O 1.467 -1.141 -0.449; H 2.077 -1.102 -1.186; O 0.301 0.794 1.713; H 0.375 1.715 1.964; O -1.620 -1.016 0.037; H -2.422 -0.925 -0.478"}}, {"species": "TaO(OH)3⁺", "spin": "doublet", "⟨S²⟩_in_ωB97M-V": 0.76, "starts_relaxed": {"by the learned potential": 32, "by DFT": 8}, "in_ωB97X-D3(BJ)": {"parts": [{"part": "Ta", "count": 1, "Hirshfeld_charge_e": 1.13, "Hirshfeld_spin": 0.03}, {"part": "O", "count": 1, "distances_Å": {"Ta–O": 1.911}, "Hirshfeld_charge_e": -0.11, "Hirshfeld_spin": 0.91}, {"part": "OH", "count": 1, "distances_Å": {"Ta–O": 1.825}, "Hirshfeld_charge_e": -0.02, "Hirshfeld_spin": 0.0}, {"part": "OH", "count": 2, "distances_Å": {"Ta–O": 1.824}, "Hirshfeld_charge_e": 0.0, "Hirshfeld_spin": 0.03}], "angles_degrees": {"O–Ta–O": [105, 110, 111, 115]}, "zero_point_energy_eV": 1.107, "harmonic_wavenumbers_cm⁻¹": "115 175 198 201 210 223 304 327 345 381 440 712 829 833 861 3886 3897 3916", "atoms_Å": "Ta 0.000 0.000 0.000; O 0.529 0.900 -1.601; O 1.099 -1.425 0.304; H 1.712 -2.156 0.411; O 0.171 1.246 1.322; H 0.205 1.761 2.133; O -1.709 -0.558 -0.309; H -2.596 -0.930 -0.306"}}, {"species": "TaO(OH)3⁻", "spin": "doublet", "⟨S²⟩_in_ωB97M-V": 0.75, "starts_relaxed": {"by the learned potential": 32, "by DFT": 9}, "in_ωB97X-D3(BJ)": {"parts": [{"part": "Ta", "count": 1, "Hirshfeld_charge_e": 0.45, "Hirshfeld_spin": 0.81}, {"part": "O", "count": 1, "distances_Å": {"Ta–O": 1.762}, "Hirshfeld_charge_e": -0.55, "Hirshfeld_spin": 0.03}, {"part": "OH", "count": 3, "distances_Å": {"Ta–O": 2.004}, "Hirshfeld_charge_e": -0.29, "Hirshfeld_spin": 0.06}], "angles_degrees": {"O–Ta–O": [92, 102, 132, 143]}, "zero_point_energy_eV": 1.105, "harmonic_wavenumbers_cm⁻¹": "105 124 131 151 183 244 317 334 514 550 577 588 637 640 914 3925 3926 3962", "atoms_Å": "Ta 0.000 0.000 0.000; O -1.237 1.185 -0.409; O 1.063 -1.281 -1.116; H 0.980 -1.361 -2.065; O 1.597 1.159 0.323; H 1.385 2.034 0.654; O -1.084 -1.477 0.801; H -1.887 -1.183 1.234"}}], "notes_on_the_results": {"doubts": ["In the reference determinant of B2GP-PLYP-D3(BJ), Ta(OH)3⁻ is a mixture of spins (⟨S²⟩ is 0.93, against 0.75 for a pure doublet), which makes B2GP-PLYP-D3(BJ) less sure.", "In r²SCAN-D4, TaO(OH)3⁺ at the neutral's structure slid away from the electronic state that it started in."]}, "run_times": ["ωB97X-D3(BJ) relaxations of a neutral species, with its vibrations, and its single points in four functionals and with spin–orbit coupling, and its ions at that structure, its Hartree–Fock orbitals and its dipole in small fields, in PySCF (8 atoms): 476 s on 8 vCPUs (AMD EPYC).", "CCSD(T) in a quadruple-zeta basis, in PySCF, 16 runs (6 to 8 atoms): 89 to 1,705 s each on 16 vCPUs (AMD EPYC, Intel Xeon).", "search over the ions' shapes, conformers and spins, with the learned potential OrbMol-v2, 3 runs (6 to 8 atoms): 35 to 40 s each on 4 vCPUs (AMD EPYC, Intel Xeon).", "ωB97X-D3(BJ) relaxations of a cation, with its vibrations, and its single points in four functionals and with spin–orbit coupling, in PySCF (8 atoms): 652 s on 8 vCPUs (AMD EPYC).", "ωB97X-D3(BJ) relaxations of an anion, with its vibrations, and its single points in four functionals and with spin–orbit coupling, in PySCF (8 atoms): 984 s on 8 vCPUs (AMD EPYC).", "ωB97X-D3(BJ) relaxations of a neutral species, with its vibrations, and its single points in four functionals and with spin–orbit coupling, and its ions at that structure, its Hartree–Fock orbitals and its dipole in small fields, in PySCF, 4 runs (1 to 7 atoms): 21 to 534 s each on 4 vCPUs (AMD EPYC).", "ωB97X-D3(BJ) relaxations of a cation, with its vibrations, and its single points in four functionals and with spin–orbit coupling, in PySCF, 4 runs (1 to 7 atoms): 7 to 453 s each on 4 vCPUs (AMD EPYC).", "ωB97X-D3(BJ) relaxations of an anion, with its vibrations, and its single points in four functionals and with spin–orbit coupling, in PySCF, 4 runs (1 to 7 atoms): 10 to 1,661 s each on 4 vCPUs (AMD EPYC).", "CCSD(T) in a quadruple-zeta basis, in PySCF, 6 runs (1 to 2 atoms): 5 to 10 s each on 4 vCPUs (AMD EPYC)."]}